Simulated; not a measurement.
{"formula": "C17H14FNO3", "space_group": "P2_1", "property": "refractive index and optical absorption", "method": {"name": "r²SCAN+rVV10 by independent particles, moved to HSE06's gap, without excitons, local fields, phonons or spin–orbit coupling", "program": "dft", "known_error": "In our tests on three crystals of molecules or rare-gas atoms the refractive index was 6 to 9% too high, partly because their relaxed cells are denser than the measured ones."}, "notes": ["Local fields, which are strong in a molecule or a molecular ion, would lower the index most along its bonds, and can halve the birefringence, though they hardly changed a carbonate's.", "The onsets rest on HSE06's gap, which is too narrow in such crystals, and leave out excitons, which lower a real edge and so take back much of that error, or reverse it. In our two tests, that gap lay 0.3 and 0.4 eV above the measured edge of absorption.", "Coordinates of k are in the reciprocal axes of the conventional cell.", "The remaining notes are on the crystal's structure and ground state.", "In a crystal of molecules, the gap in r²SCAN+rVV10 was typically 35 to 45% narrower than by G₀W₀ in our tests."], "caution": "The crystal's structure or ground state is in some doubt; see the notes after the results.", "structure": {"cell": {"a": 6.475, "b": 10.086, "c": 10.738, "beta": 97.79}, "sites": [["C", "2a", 0.0447, 0, 0.1085], ["C", "2a", 0.0634, 0.917, 0.0074], ["C", "2a", 0.0581, 0.4265, 0.5623], ["C", "2a", 0.114, 0.3766, 0.0712], ["C", "2a", 0.1729, 0.6307, 0.7589], ["C", "2a", 0.1519, 0.542, 0.8688], ["C", "2a", 0.2698, 0.3064, 0.4498], ["C", "2a", 0.3287, 0.0941, 0.7445], ["C", "2a", 0.327, 0.5749, 0.6765], ["C", "2a", 0.3065, 0.6295, 0.3623], ["C", "2a", 0.31, 0.4204, 0.0504], ["C", "2a", 0.3291, 0.5033, 0.9492], ["C", "2a", 0.3785, 0.0074, 0.6526], ["C", "2a", 0.355, 0.7156, 0.2691], ["C", "2a", 0.3964, 0.4276, 0.5023], ["C", "2a", 0.4619, 0.1989, 0.7836], ["C", "2a", 0.4404, 0.5254, 0.4026], ["H", "2a", 0.0217, 0.6486, 0.7037], ["H", "2a", 0.1813, 0.0311, 0.1716], ["H", "2a", 0.2152, 0.8823, 0.99], ["H", "2a", 0.0988, 0.3107, 0.1489], ["H", "2a", 0.187, 0.0792, 0.7864], ["H", "2a", 0.1654, 0.6461, 0.4044], ["H", "2a", 0.2679, 0.2948, 0.3492], ["H", "2a", 0.2761, 0.9251, 0.6229], ["H", "2a", 0.25, 0.7965, 0.2391], ["H", "2a", 0.3214, 0.2148, 0.4978], ["H", "2a", 0.4237, 0.2663, 0.8557], ["H", "2a", 0.447, 0.3894, 0.1128], ["H", "2a", 0.4814, 0.5388, 0.9325], ["H", "2a", 0.4563, 0.8976, 0.4437], ["O", "2a", 0.0583, 0.3323, 0.474], ["O", "2a", 0.0946, 0.9568, 0.3917], ["O", "2a", 0.5073, 0.6109, 0.6887], ["N", "2a", 0.2577, 0.48, 0.5875], ["F", "2a", 0.2556, 0.7532, 0.8017]], "relaxed_in": "r²SCAN+rVV10", "starting_structure": "a measured one from the Crystallography Open Database"}, "values": {"refractive_index_at_long_wavelengths": 1.71, "electronic_permittivity": 2.92, "refractive_index_at_589_nm": 1.75, "refractive_index_at_589_nm_by_polarisation": {"along b": 1.69, "at 26° from c": 1.7, "at 18° from a": 1.84}, "birefringence_at_long_wavelengths": 0.142, "birefringence_at_589_nm": 0.155, "abbe_number": 28, "onset_of_direct_absorption_at_1_per_μm_eV": 5.06, "onset_above_band_gap_eV": 0.0, "onset_of_direct_absorption_at_10_per_μm_eV": 5.12, "direct_absorption_at_589_nm_per_μm": 0, "efficiency_of_an_ideal_solar_cell_0.5_μm_thick_by_direct_absorption_percent": 0.0}, "ground_state": {"method": "r²SCAN+rVV10", "program": "dft", "energy_above_hull_meV_per_atom": 235, "magnetic_order": "none"}, "notes_on_the_results": {"notes": ["Every transition is moved up by 0.85 eV, which makes the least direct gap 5.06 eV, as in HSE06. That is also its band gap.", "The transition across r²SCAN+rVV10's least direct gap, at the zone-boundary point k = (0.5, 0, 0), is weak: its Kane energy 2|p|²/m is 0.35 eV, as a mean over polarisations. The first transition at that point whose mean Kane energy is 1 eV or more lies 0.68 eV higher. But absorption is strong just above that gap, so the transition across the least direct gap doesn't describe the edge.", "The polarisations' onsets lie close together: their spread, from where one reaches 1 per μm to where all do, is 0.02 eV.", "Up to 12 eV, the mean ε₂, smoothed by 0.1 eV, has 5 peaks, of which the lowest in energy and the most prominent are 1.5 at 5.3 eV, 7.9 at 6.1 eV, 0.79 at 7.6 eV and 1.3 at 9.1 eV.", "The remaining notes are on the crystal's structure and ground state.", "The crystal's relaxation moved far from the starting structure.", "Its volume ends 7% smaller than in the measured structure from which it began. The calculation leaves out thermal and zero-point expansion."]}, "run_times": {"this_property": ["HSE06 single point with band energies (72 atoms, 12 k-points, bands at 7 k-points): 72 s on 32 vCPUs (Intel Xeon).", "r²SCAN+rVV10 single point with independent-particle optics (72 atoms, 36 k-points, 283 bands, k·p interpolation between the k-points): 2.0 min on 16 vCPUs (Intel Xeon).", "r²SCAN+rVV10 single point with independent-particle optics (72 atoms, 36 k-points, 1 k-point for the optics, 108 empty bands): 89 s on 16 vCPUs (Intel Xeon).", "Together these used 94 vCPU-minutes."]}}